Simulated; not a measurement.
{"formula": "Mg3Pd12Sn", "space_group": "P4/mmm", "property": "plasma frequency and Fermi velocity", "method": {"name": "r²SCAN", "program": "The DFT code and BoltzTraP2 26.3.1", "known_error": "In our tests on 28 metals, its plasma frequencies missed the measured ones by 13% in the median and were mostly too high, most of all in the magnets Fe and FeSn, at 1.7 and 2.6 times the measured."}, "notes": ["BoltzTraP2 interpolated the bands from 3750 irreducible k-points. The sums over the Fermi surface are at 300 K, without spin–orbit coupling. The plasma frequency is Drude's, unscreened. All electrons are taken to have one mean free path λ, which isn't calculated. Correlations that make electrons heavier are left out."], "structure": {"cell": {"a": 3.965, "c": 15.679}, "sites": [["Mg", "1a", 0, 0, 0], ["Mg", "2g", 0, 0, 0.2479], ["Pd", "1c", 0.5, 0.5, 0], ["Pd", "1d", 0.5, 0.5, 0.5], ["Pd", "2h", 0.5, 0.5, 0.2469], ["Pd", "4i", 0, 0.5, 0.1235], ["Pd", "4i", 0, 0.5, 0.3724], ["Sn", "1b", 0, 0, 0.5]], "relaxed_in": "r²SCAN", "starting_structure": "a calculated one from the Alexandria database"}, "values": {"plasma_frequency_eV": 3.84, "rms_fermi_velocity_1e5_m_per_s": 3.45, "resistivity_times_mean_free_path_1e-16_ohm_m2": 14.3, "lowest_plasma_frequency_eV": 3.16, "highest_plasma_frequency_eV": 4.14, "resistivity_times_mean_free_path_along_best_axis_1e-16_ohm_m2": 12.5, "resistivity_times_mean_free_path_along_worst_axis_1e-16_ohm_m2": 20.2}, "ground_state": {"method": "r²SCAN", "program": "dft", "energy_above_hull_meV_per_atom": 12, "magnetic_order": "none"}, "notes_on_the_results": {"notes": ["The plasma frequency is 4.14 eV in the ab plane and 3.16 along c, with a root mean square of 3.84. On their own k-mesh, these sums have 0.73 states per eV and atom at the Fermi level.", "The resistivity times λ is 12.5 × 10⁻¹⁶ Ω m² in the ab plane and 20.2 along c, with a harmonic mean of 14.3."]}, "run_times": {"this_property": ["r²SCAN single point with band energies, 18 runs (16 atoms, 196 k-points): from 12 s (bands at 98 k-points) to 83 s (bands at 625 k-points) on 16 vCPUs, summing to 12 min.", "BoltzTraP2, band interpolation and Boltzmann transport, 5 runs (16 atoms, 13 bands): from 8 s (44 irreducible k-points) to 20 s (1,377 irreducible k-points) on 4 vCPUs, summing to 57 s.", "BoltzTraP2, band interpolation and Boltzmann transport (16 atoms, 13 bands, 3,750 irreducible k-points): 70 s on 32 vCPUs (Intel Xeon).", "Together these used 3.9 vCPU-hours."]}}